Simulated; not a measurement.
{"formula": "Mn3Ta2O8", "space_group": "I4_1/a", "property": "a calculation that gave no result", "of": "a U for most anions' p and metals' d shells, and the gap", "method": {"name": "ACBN0, starting from the crystal as relaxed in r²SCAN+U (U = 1.7 eV on Mn)", "program": "Octopus 16.4", "in_general": "ACBN0 gives most anions' p shells and most metals' filled or filling d shells a U, from their Hartree–Fock energy, self-consistently in PBEsol without spin–orbit coupling. Its orbitals aren't orthogonalised, which can change gaps by 1 eV. A magnet starts from its ground state's order, and its orbitals' states aren't searched. On 67 crystals, four magnetic, our tests missed measured gaps by 0.5 eV on average, and by up to 2.4. Our own scripts read the gaps from them."}, "notes": ["Its times may leave out other runs that it had begun."], "structure": {"origin_choice": 2, "cell": {"a": 11.274, "c": 9.83}, "sites": [["Mn", "4a", 0, 0.25, 0.125], ["Mn", "4b", 0, 0.25, 0.625], ["Mn", "16f", 0.1156, 0.0443, 0.4065], ["Ta", "16f", 0.0762, 0.0549, 0.8705], ["O", "16f", 0.0374, 0.3968, 0.0194], ["O", "16f", 0.0504, 0.3785, 0.466], ["O", "16f", 0.062, 0.4472, 0.7534], ["O", "16f", 0.1777, 0.4609, 0.2454]], "relaxed_in": "r²SCAN+U (U = 1.7 eV on Mn)", "starting_structure": "a measured one from the Crystallography Open Database"}, "notes_on_the_results": {"notes": ["The calculation was stopped at our limit on time or memory, which doesn't show that ACBN0 fails here."]}, "run_times": {"this_calculation": ["Octopus, PBEsol ACBN0 self-consistent DFT+U ground state, unfinished (52 atoms, 2×2×2 k-mesh, 56×56×56 real-space grid, spin-polarised): 9.8 h on 60 vCPUs (Intel Xeon)."]}}